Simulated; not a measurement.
{"formula": "Pd3CuAl", "space_group": "Cmcm", "property": "Bader charges", "method": {"name": "r²SCAN, with Bader's analysis of the density", "program": "our DFT code", "known_error": "In our tests on over 100 crystals, our DFT code's and VASP's mean charges of an element differed by 0.01 e in the median, and by about 0.3 e at most, in perchlorates, where our DFT code's match a calculation with all the electrons."}, "notes": ["Sites are numbered by element in the order of the structure's list, and are given only where an element's atoms differ by 0.05 e or more.", "A Bader charge is not an oxidation state: in a salt it's usually smaller, and in an alloy it also counts how the atoms share the space.", "Our own script averages the atoms' charges, and gives any maximum of the density on a bond between two like atoms of a non-metal or metalloid to those atoms.", "Electrons between the atoms, as in an electride, count as an atom's unless the density has a maximum there."], "structure": {"cell": {"a": 4.102, "b": 16.448, "c": 4.099}, "sites": [["Pd", "4c", 0, 0.059, 0.25], ["Pd", "4c", 0, 0.2502, 0.25], ["Pd", "4c", 0, 0.4404, 0.25], ["Cu", "4c", 0, 0.8477, 0.25], ["Al", "4c", 0, 0.6508, 0.25]], "relaxed_in": "r²SCAN", "starting_structure": "a calculated one from the Alexandria database"}, "values": {"mean_charges_e": {"Pd": -0.7, "Cu": 0.19, "Al": 1.92}, "charges_of_unlike_sites_e": {"Pd1": -0.58, "Pd2": -0.93, "Pd3": -0.6}, "mean_basin_volumes_Å3": {"Pd": 17.4, "Cu": 10.9, "Al": 6.0}}, "ground_state": {"method": "r²SCAN", "program": "our DFT code", "energy_above_hull_meV_per_atom": 3, "magnetic_order": "none"}, "run_times": {"this_property": ["Our DFT code, r²SCAN single point with Bader charges (10 atoms, 630 k-points): 47 s on 4 vCPUs (AMD EPYC)."]}}